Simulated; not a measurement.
{"formula": "Sr3AlAs3", "space_group": "Cmce", "property": "infrared spectrum", "method": {"name": "r²SCAN+rVV10, from the harmonic vibrations at Γ and the Born charges, with the response to a field in r²SCAN", "program": "dft", "known_error": "In our tests of r²SCAN on 200 measured infrared and Raman lines of 41 crystals, half of the frequencies were within 1.6% and nine in ten within 7%, soft ones worst, but no intensity was compared with a measurement."}, "notes": ["By symmetry, the optical modes are 11Ag + 10B1g + 10B2g + 11B3g, seen in Raman spectra alone; 11B1u + 11B2u + 8B3u, seen in infrared spectra alone; and 9Au, seen in neither.", "Only a few kinds of bond are examined in naming a mode's motion, so it may also stretch others.", "The lines are at their harmonic, transverse frequencies. Stability away from Γ wasn't calculated. Intensities are areas, averaged over directions and for a mole of the formula as it's written. A relative one has the largest as 100, and is null where symmetry forbids the line. Brackets give the direction of the field that is absorbed. Only the main shares of the kinetic energy are given.", "The remaining notes are on the crystal's structure and ground state.", "The gap in r²SCAN+rVV10 is typically 20 to 30% too narrow, by our tests."], "caution": "The crystal's structure or ground state is in some doubt; see the notes after the results.", "structure": {"cell": {"a": 19.129, "b": 6.564, "c": 12.688}, "sites": [["Sr", "8f", 0, 0.174, 0.1512], ["Sr", "16g", 0.1769, 0.1877, 0.8687], ["Al", "8d", 0.4153, 0, 0], ["As", "8f", 0, 0.2096, 0.3976], ["As", "16g", 0.1586, 0.2042, 0.6201]], "relaxed_in": "r²SCAN+rVV10", "starting_structure": "a measured one from the Crystallography Open Database"}, "values": {"infrared_active_lines": 30, "strongest_line_cm-1": 320, "its_intensity_km_per_mol": 374, "total_intensity_km_per_mol": 2151, "highest_polar_longitudinal_frequency_cm-1": 358, "lines": [{"frequency_cm-1": 45, "symmetry": "Au", "relative_intensity": null, "raman_active": false, "kinetic_energy": "Sr 49%, As 46%"}, {"frequency_cm-1": 45, "symmetry": "B1u (∥ c)", "relative_intensity": 0, "raman_active": false, "kinetic_energy": "As 52%, Sr 42%"}, {"frequency_cm-1": 49, "symmetry": "B1g", "relative_intensity": null, "raman_active": true, "kinetic_energy": "Sr 55%, As 42%"}, {"frequency_cm-1": 55, "symmetry": "B2g", "relative_intensity": null, "raman_active": true, "kinetic_energy": "Sr 56%, As 43%"}, {"frequency_cm-1": 65, "symmetry": "Ag", "relative_intensity": null, "raman_active": true, "kinetic_energy": "As 51%, Sr 49%"}, {"frequency_cm-1": 68, "symmetry": "B1u (∥ c)", "relative_intensity": 0, "raman_active": false, "kinetic_energy": "Sr 71%, As 29%"}, {"frequency_cm-1": 70, "symmetry": "B1g", "relative_intensity": null, "raman_active": true, "kinetic_energy": "Sr 74%, As 26%"}, {"frequency_cm-1": 73, "symmetry": "B2g", "relative_intensity": null, "raman_active": true, "kinetic_energy": "As 51%, Sr 44%"}, {"frequency_cm-1": 74, "symmetry": "B2u (∥ b)", "relative_intensity": 1, "raman_active": false, "kinetic_energy": "Sr 77%, As 20%"}, {"frequency_cm-1": 80, "symmetry": "B3g", "relative_intensity": null, "raman_active": true, "kinetic_energy": "Sr 59%, As 40%"}, {"frequency_cm-1": 81, "symmetry": "B2u (∥ b)", "relative_intensity": 0, "raman_active": false, "kinetic_energy": "Sr 59%, As 41%"}, {"frequency_cm-1": 84, "symmetry": "Ag", "relative_intensity": null, "raman_active": true, "kinetic_energy": "Sr 71%, As 28%"}, {"frequency_cm-1": 85, "symmetry": "B1u (∥ c)", "relative_intensity": 3, "raman_active": false, "kinetic_energy": "Sr 84%"}, {"frequency_cm-1": 86, "symmetry": "B3u (∥ a)", "relative_intensity": 1, "raman_active": false, "kinetic_energy": "Sr 54%, As 46%"}, {"frequency_cm-1": 87, "symmetry": "Au", "relative_intensity": null, "raman_active": false, "kinetic_energy": "Sr 72%, As 24%"}, {"frequency_cm-1": 89, "symmetry": "B2g", "relative_intensity": null, "raman_active": true, "kinetic_energy": "Sr 88%"}, {"frequency_cm-1": 93, "symmetry": "B3g", "relative_intensity": null, "raman_active": true, "kinetic_energy": "Sr 86%"}, {"frequency_cm-1": 94, "symmetry": "B3u (∥ a)", "relative_intensity": 17, "raman_active": false, "kinetic_energy": "Sr 81%, As 15%"}, {"frequency_cm-1": 95, "symmetry": "Ag", "relative_intensity": null, "raman_active": true, "kinetic_energy": "Sr 72%, As 27%"}, {"frequency_cm-1": 96, "symmetry": "B1g", "relative_intensity": null, "raman_active": true, "kinetic_energy": "Sr 66%, As 29%"}, {"frequency_cm-1": 102, "symmetry": "B1u (∥ c)", "relative_intensity": 6, "raman_active": false, "kinetic_energy": "Sr 73%, As 26%"}, {"frequency_cm-1": 102, "symmetry": "B2g", "relative_intensity": null, "raman_active": true, "kinetic_energy": "Sr 74%, As 22%"}, {"frequency_cm-1": 103, "symmetry": "B1g", "relative_intensity": null, "raman_active": true, "kinetic_energy": "Sr 57%, As 35%"}, {"frequency_cm-1": 103, "symmetry": "B3g", "relative_intensity": null, "raman_active": true, "kinetic_energy": "Sr 76%, As 24%"}, {"frequency_cm-1": 106, "symmetry": "B2u (∥ b)", "relative_intensity": 3, "raman_active": false, "kinetic_energy": "Sr 58%, As 40%"}, {"frequency_cm-1": 106, "symmetry": "Au", "relative_intensity": null, "raman_active": false, "kinetic_energy": "Sr 81%, As 17%"}, {"frequency_cm-1": 108, "symmetry": "B2u (∥ b)", "relative_intensity": 0, "raman_active": false, "kinetic_energy": "Sr 85%"}, {"frequency_cm-1": 109, "symmetry": "B3g", "relative_intensity": null, "raman_active": true, "kinetic_energy": "As 58%, Sr 41%"}, {"frequency_cm-1": 113, "symmetry": "Ag", "relative_intensity": null, "raman_active": true, "kinetic_energy": "Sr 83%, As 17%"}, {"frequency_cm-1": 115, "symmetry": "B3g", "relative_intensity": null, "raman_active": true, "kinetic_energy": "Sr 57%, As 40%"}, {"frequency_cm-1": 116, "symmetry": "B3u (∥ a)", "relative_intensity": 35, "raman_active": false, "kinetic_energy": "As 50%, Sr 48%"}, {"frequency_cm-1": 118, "symmetry": "Au", "relative_intensity": null, "raman_active": false, "kinetic_energy": "As 86%", "motion": "bends Al₂As₆ groups"}, {"frequency_cm-1": 118, "symmetry": "B1g", "relative_intensity": null, "raman_active": true, "kinetic_energy": "Sr 52%, As 48%"}, {"frequency_cm-1": 118, "symmetry": "Ag", "relative_intensity": null, "raman_active": true, "kinetic_energy": "Sr 64%, As 35%"}, {"frequency_cm-1": 118, "symmetry": "B1u (∥ c)", "relative_intensity": 4, "raman_active": false, "kinetic_energy": "As 70%, Sr 28%", "motion": "bends Al₂As₆ groups"}, {"frequency_cm-1": 119, "symmetry": "B2u (∥ b)", "relative_intensity": 76, "raman_active": false, "kinetic_energy": "As 68%, Sr 28%"}, {"frequency_cm-1": 119, "symmetry": "Au", "relative_intensity": null, "raman_active": false, "kinetic_energy": "Sr 62%, As 36%"}, {"frequency_cm-1": 121, "symmetry": "B3u (∥ a)", "relative_intensity": 7, "raman_active": false, "kinetic_energy": "Sr 59%, As 40%"}, {"frequency_cm-1": 123, "symmetry": "B2u (∥ b)", "relative_intensity": 0, "raman_active": false, "kinetic_energy": "As 55%, Sr 44%"}, {"frequency_cm-1": 128, "symmetry": "B3g", "relative_intensity": null, "raman_active": true, "kinetic_energy": "Sr 88%"}, {"frequency_cm-1": 129, "symmetry": "B1u (∥ c)", "relative_intensity": 31, "raman_active": false, "kinetic_energy": "As 57%, Sr 42%"}, {"frequency_cm-1": 130, "symmetry": "B3u (∥ a)", "relative_intensity": 0, "raman_active": false, "kinetic_energy": "Sr 58%, As 40%"}, {"frequency_cm-1": 131, "symmetry": "B2g", "relative_intensity": null, "raman_active": true, "kinetic_energy": "Sr 59%, As 40%"}, {"frequency_cm-1": 132, "symmetry": "Ag", "relative_intensity": null, "raman_active": true, "kinetic_energy": "Sr 75%, As 25%"}, {"frequency_cm-1": 132, "symmetry": "Au", "relative_intensity": null, "raman_active": false, "kinetic_energy": "Sr 74%, As 26%"}, {"frequency_cm-1": 135, "symmetry": "B1g", "relative_intensity": null, "raman_active": true, "kinetic_energy": "Sr 61%, As 37%"}, {"frequency_cm-1": 135, "symmetry": "B3g", "relative_intensity": null, "raman_active": true, "kinetic_energy": "As 80%, Sr 20%", "motion": "bends Al₂As₆ groups"}, {"frequency_cm-1": 136, "symmetry": "B2g", "relative_intensity": null, "raman_active": true, "kinetic_energy": "As 66%, Sr 32%"}, {"frequency_cm-1": 138, "symmetry": "B2g", "relative_intensity": null, "raman_active": true, "kinetic_energy": "As 73%, Sr 24%"}, {"frequency_cm-1": 140, "symmetry": "B2u (∥ b)", "relative_intensity": 30, "raman_active": false, "kinetic_energy": "As 71%, Sr 26%", "motion": "bends Al₂As₆ groups"}, {"frequency_cm-1": 141, "symmetry": "Ag", "relative_intensity": null, "raman_active": true, "kinetic_energy": "Sr 55%, As 45%"}, {"frequency_cm-1": 142, "symmetry": "B1u (∥ c)", "relative_intensity": 17, "raman_active": false, "kinetic_energy": "Sr 53%, As 46%"}, {"frequency_cm-1": 144, "symmetry": "B2u (∥ b)", "relative_intensity": 8, "raman_active": false, "kinetic_energy": "Sr 50%, As 43%"}, {"frequency_cm-1": 145, "symmetry": "B1g", "relative_intensity": null, "raman_active": true, "kinetic_energy": "As 89%", "motion": "bends Al₂As₆ groups"}, {"frequency_cm-1": 146, "symmetry": "Ag", "relative_intensity": null, "raman_active": true, "kinetic_energy": "As 75%, Sr 24%", "motion": "bends Al₂As₆ groups"}, {"frequency_cm-1": 147, "symmetry": "B3u (∥ a)", "relative_intensity": 51, "raman_active": false, "kinetic_energy": "As 57%, Sr 43%"}, {"frequency_cm-1": 147, "symmetry": "Au", "relative_intensity": null, "raman_active": false, "kinetic_energy": "As 58%, Sr 42%"}, {"frequency_cm-1": 148, "symmetry": "B3g", "relative_intensity": null, "raman_active": true, "kinetic_energy": "As 56%, Sr 43%"}, {"frequency_cm-1": 149, "symmetry": "B1u (∥ c)", "relative_intensity": 52, "raman_active": false, "kinetic_energy": "As 64%, Sr 29%"}, {"frequency_cm-1": 150, "symmetry": "B2g", "relative_intensity": null, "raman_active": true, "kinetic_energy": "As 73%, Sr 18%", "motion": "bends Al₂As₆ groups"}, {"frequency_cm-1": 153, "symmetry": "B1g", "relative_intensity": null, "raman_active": true, "kinetic_energy": "As 73%, Sr 22%", "motion": "bends Al₂As₆ groups"}, {"frequency_cm-1": 155, "symmetry": "Ag", "relative_intensity": null, "raman_active": true, "kinetic_energy": "As 87%", "motion": "bends Al₂As₆ groups"}, {"frequency_cm-1": 163, "symmetry": "B1u (∥ c)", "relative_intensity": 0, "raman_active": false, "kinetic_energy": "As 75%, Sr 21%", "motion": "bends Al₂As₆ groups"}, {"frequency_cm-1": 166, "symmetry": "B3g", "relative_intensity": null, "raman_active": true, "kinetic_energy": "As 75%, Sr 20%", "motion": "bends Al₂As₆ groups"}, {"frequency_cm-1": 169, "symmetry": "B2u (∥ b)", "relative_intensity": 13, "raman_active": false, "kinetic_energy": "As 79%, Sr 18%", "motion": "bends Al₂As₆ groups"}, {"frequency_cm-1": 193, "symmetry": "B3u (∥ a)", "relative_intensity": 11, "raman_active": false, "kinetic_energy": "As 95%", "motion": "stretches Al–As"}, {"frequency_cm-1": 196, "symmetry": "Au", "relative_intensity": null, "raman_active": false, "kinetic_energy": "As 94%", "motion": "stretches Al–As"}, {"frequency_cm-1": 209, "symmetry": "Ag", "relative_intensity": null, "raman_active": true, "kinetic_energy": "As 97%", "motion": "stretches Al–As symmetrically"}, {"frequency_cm-1": 214, "symmetry": "B3g", "relative_intensity": null, "raman_active": true, "kinetic_energy": "As 93%", "motion": "stretches Al–As symmetrically"}, {"frequency_cm-1": 298, "symmetry": "B1g", "relative_intensity": null, "raman_active": true, "kinetic_energy": "Al 89%", "motion": "stretches Al–As antisymmetrically"}, {"frequency_cm-1": 298, "symmetry": "B2g", "relative_intensity": null, "raman_active": true, "kinetic_energy": "Al 88%", "motion": "stretches Al–As antisymmetrically"}, {"frequency_cm-1": 312, "symmetry": "Au", "relative_intensity": null, "raman_active": false, "kinetic_energy": "Al 85%", "motion": "stretches Al–As"}, {"frequency_cm-1": 320, "symmetry": "B3u (∥ a)", "relative_intensity": 100, "raman_active": false, "kinetic_energy": "Al 85%", "motion": "stretches Al–As"}, {"frequency_cm-1": 321, "symmetry": "B2g", "relative_intensity": null, "raman_active": true, "kinetic_energy": "Al 86%", "motion": "stretches Al–As antisymmetrically"}, {"frequency_cm-1": 324, "symmetry": "B1g", "relative_intensity": null, "raman_active": true, "kinetic_energy": "Al 85%", "motion": "stretches Al–As antisymmetrically"}, {"frequency_cm-1": 325, "symmetry": "B1u (∥ c)", "relative_intensity": 53, "raman_active": false, "kinetic_energy": "Al 85%", "motion": "stretches Al–As antisymmetrically"}, {"frequency_cm-1": 337, "symmetry": "B2u (∥ b)", "relative_intensity": 32, "raman_active": false, "kinetic_energy": "Al 82%, As 15%", "motion": "stretches Al–As antisymmetrically"}, {"frequency_cm-1": 346, "symmetry": "B3g", "relative_intensity": null, "raman_active": true, "kinetic_energy": "Al 87%", "motion": "stretches Al–As symmetrically"}, {"frequency_cm-1": 350, "symmetry": "B1u (∥ c)", "relative_intensity": 10, "raman_active": false, "kinetic_energy": "Al 86%", "motion": "stretches Al–As"}, {"frequency_cm-1": 353, "symmetry": "Ag", "relative_intensity": null, "raman_active": true, "kinetic_energy": "Al 86%", "motion": "stretches Al–As symmetrically"}, {"frequency_cm-1": 354, "symmetry": "B2u (∥ b)", "relative_intensity": 10, "raman_active": false, "kinetic_energy": "Al 83%", "motion": "stretches Al–As"}]}, "ground_state": {"method": "r²SCAN+rVV10", "program": "dft", "energy_above_hull_meV_per_atom": 0, "magnetic_order": "none"}, "notes_on_the_results": {"notes": ["The Born charges, as means over directions and each element's atoms, are 2.37 for Sr, 1.99 for Al and −3.03 for As. A line's dipole needn't follow from the mean Born charges, since their principal values run from 1.27 to 2.53 for Al and from −3.93 to −2.10 for As.", "The remaining notes are on the crystal's structure and ground state.", "Learned potentials relaxed some other structures of this formula and put them higher, and DFT didn't calculate them, so one may still be lower."]}, "run_times": {"this_property": ["r²SCAN+rVV10 finite-difference Γ-point phonons with their ground state (28 atoms, 45 k-points): 8.4 min on 16 vCPUs (AMD EPYC).", "r²SCAN DFPT permittivity and Born charges with their ground state (28 atoms, 45 k-points, further k-points of its own for the field's response): 3.3 min on 16 vCPUs (AMD EPYC).", "Together these used 3.1 vCPU-hours."]}}